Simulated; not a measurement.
{"formula": "GeTeCl2", "space_group": "Pnna", "property": "Bader charges", "method": {"name": "r²SCAN+rVV10, with Bader's analysis of the density", "program": "our DFT code", "known_error": "In our tests on over 100 crystals, our DFT code's and VASP's mean charges of an element differed by 0.01 e in the median, and by about 0.3 e at most, in perchlorates, where our DFT code's match a calculation with all the electrons."}, "notes": ["A Bader charge is not an oxidation state: in a salt it's usually smaller, and in an alloy it also counts how the atoms share the space.", "Our own script averages the atoms' charges, and gives any maximum of the density on a bond between two like atoms of a non-metal or metalloid to those atoms.", "The values leave out spin–orbit coupling.", "The remaining notes are on the crystal's structure and ground state.", "The gap of a halide in r²SCAN+rVV10 is typically 25 to 35% too narrow, by our tests."], "structure": {"cell": {"a": 6.063, "b": 5.791, "c": 14.418}, "sites": [["Ge", "4c", 0.25, 0, 0.1648], ["Te", "4d", 0.5356, 0.25, 0.25], ["Cl", "8e", 0.049, 0.2204, 0.0789]], "relaxed_in": "r²SCAN+rVV10", "starting_structure": "a calculated one from the Alexandria database"}, "values": {"mean_charges_e": {"Ge": 1.15, "Te": -0.1, "Cl": -0.52}, "mean_basin_volumes_Å3": {"Ge": 15.6, "Te": 42.1, "Cl": 33.8}}, "ground_state": {"method": "r²SCAN+rVV10", "program": "our DFT code", "energy_above_hull_meV_per_atom": 36, "magnetic_order": "none"}, "run_times": {"this_property": ["Our DFT code, r²SCAN+rVV10 single point with Bader charges (16 atoms, 80 k-points): 11 s on 16 vCPUs (Intel Xeon)."]}}